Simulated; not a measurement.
{"formula": "AgAsSe2", "space_group": "R-3m", "property": "relaxed structure and ground state", "method": {"name": "AM05", "program": "VASP 6.6.1", "in_general": "The crystal is relaxed with density functional theory in VASP, a plane-wave PAW code, using AM05, a GGA functional, with spin. DFT starts from a learned potential's guess (PET-MAD or PET-OMat) where that lies near the starting structure, and from the starting structure too where the guess goes far. A few collinear magnetic orders are tried wherever a moment survives, and the relaxation keeps the starting symmetry unless such an order lowers it. All this is at 0 K, for perfectly ordered crystals, without zero-point energy, spin–orbit coupling, a Hubbard U or long-range dispersion forces. VASP gives the energies, forces and stresses, and our own optimiser moves the atoms and the cell, with the stress corrected for the finite cutoff."}, "structure": {"cell": {"a": 3.866, "c": 19.126}, "sites": [["Ag", "3a", 0, 0, 0], ["As", "3b", 0, 0, 0.5], ["Se", "6c", 0, 0, 0.247]], "relaxed_in": "AM05", "starting_structure": "a measured one from the Crystallography Open Database", "before_relaxation": {"space_group": "R-3m", "cell": {"a": 3.915, "c": 20.376}, "sites": [["Ag", "3a", 0, 0, 0], ["As", "3b", 0, 0, 0.5], ["Se", "6c", 0, 0, 0.24]]}}, "values": {"volume_Å3_per_atom": 20.63, "density_g_per_cm3": 6.86, "formation_energy_eV_per_atom": -0.074, "band_gap_eV": 0.0, "magnetic_order": "none"}, "measured": ["Measured at an unlisted temperature: a = 3.915 Å and c = 20.376 Å (Izvestiya Vysshikh Uchebnykh Zavedenii, Khimiya i Khimicheskaya Tekhnologiya 28, 7, 1985; COD 1509200). The relaxed volume is 8.5% smaller. In the measured cell, the relaxed fractional coordinates put every atom within 0.15 Å of its measured place. One Ag atom's 6 nearest Se in the measured crystal lie at a mean of 2.95 Å, and in the relaxed one the same atoms lie at a mean of 2.78 Å. Either the calculation or the measurement may be at fault, since published coordinates are often much less sure than the cell."], "notes_on_the_results": {"notes": ["Relaxed AgAsSe₂: space group R-3m, 4 atoms in the primitive cell, 20.63 Å³ per atom, 6.86 g/cm³", "Neighbours: Ag has 6 Se at 2.78 Å [AgSe₆ octahedron]. As has 6 Se at 2.71 Å [AsSe₆ octahedron]. Se has 3 As at 2.71 Å and 3 Ag at 2.78 Å. The shortest Ag–Ag distance is 3.87 Å.", "Formation energy: −0.074 eV per atom, from fcc Ag (space group Fm-3m), grey As (space group R-3m) and trigonal Se (space group P3_121).", "Magnetism: no moments. No lower state came from starting with parallel spins.", "Band gap (AM05): none, as the valence and conduction bands overlap, by at least 0.22 eV. The density of states at the Fermi level, averaged over about 0.1 eV, is 0.15 per eV per atom."]}, "run_times": {"this_calculation": ["VASP, AM05 single point, 3 runs (4 atoms, light settings): from 9 s (64 k-points, spin-polarised) to 14 s (256 k-points) on 16 vCPUs (AMD EPYC), summing to 37 s.", "The learned potential PET-OMat, finite-difference Hessian to precondition DFT's relaxation, 3 runs (4 atoms): 10 to 12 s each on 4 vCPUs (AMD EPYC), summing to 33 s.", "VASP, AM05 relaxation, 3 runs (4 atoms): from 44 s (108 k-points, 4 steps) to 55 s (1,372 k-points, 3 steps) on 16 vCPUs, summing to 2.4 min.", "VASP, AM05 single point with band energies (4 atoms, 500 k-points, bands at 749 k-points): 2.0 min on 16 vCPUs (AMD EPYC).", "Together these used 83 vCPU-minutes."]}}